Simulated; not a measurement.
{"formula": "KLi3Ni4F12", "space_group": "Im-3", "property": "effective masses", "method": {"name": "r²SCAN+U without spin–orbit coupling or phonons, as the bare bands' conductivity masses, averaged over each edge's carriers at 300 K", "program": "The DFT code and BoltzTraP2 26.3.1"}, "notes": ["The distance to the next band is the least at one k-point, among the states within 0.1 eV of the edge.", "The moments are held in their order, which a real crystal may have lost at 300 K. Another order, even of nearly the same energy, can halve or double a heavy mass.", "These masses can depend strongly on the U, and with the same U two codes differed by a quarter in one of our tests. Real carriers in such a crystal may hop as small polarons, which are left out.", "The remaining notes are on the crystal's structure and ground state.", "In our tests on five chlorides and bromides, the gap in r²SCAN with a U was up to 1.5 eV too narrow. We have tested no fluoride, whose gap may be several eV too narrow.", "r²SCAN+U can choose the wrong magnetic order, or give one to a crystal that really has none."], "caution": "Some of these results are doubtful; see the notes after them.", "values": {"electron_mass_mₑ": 8.8, "electron_density_of_states_mass_mₑ": 14, "effective_density_of_conduction_states_at_300_K_per_cm3": 1.3e+21, "distance_to_the_next_conduction_band_of_its_spin_eV": 0.0, "hole_mass_mₑ": 6.4, "hole_density_of_states_mass_mₑ": 12, "effective_density_of_valence_states_at_300_K_per_cm3": 1e+21, "distance_to_the_next_valence_band_of_its_spin_eV": 0.0}, "structure": {"cell": {"a": 7.539}, "sites": [["K", "2a", 0, 0, 0], ["Li", "6b", 0, 0.5, 0.5], ["Ni", "8c", 0.25, 0.25, 0.25], ["F", "24g", 0, 0.1805, 0.3125]], "relaxed_in": "r²SCAN+U (U = 2.4 eV on Ni)", "starting_structure": "a calculated one from the Alexandria database"}, "ground_state": {"method": "r²SCAN+U", "program": "dft", "energy_above_hull_meV_per_atom": 26, "magnetic_order": "antiferromagnetic"}, "notes_on_the_results": {"notes": ["Three bands of one spin meet at the conduction bottom, to within 5 meV.", "Three bands of one spin meet at the valence top, to within 5 meV.", "The magnetic cell is twice as large as the crystal's primitive cell. That folds the bands, so the next band can be the same one, brought from another wavevector."], "on_the_method": {"known_error": "We have no test on magnets or on bands as narrow as its electrons' and holes', whose masses depend strongly on the functional and the U, and whose real carriers often hop as small polarons."}}, "run_times": {"this_property": ["r²SCAN+U single point with band energies, 7 runs (40 atoms, 5×5×5 k-mesh, spin-polarised): from 59 s (bands at 15 k-points) to 3.4 min (bands at 160 k-points) on 16 vCPUs, summing to 14 min.", "BoltzTraP2, band interpolation and Boltzmann transport (40 atoms, 46 bands, 99 irreducible k-points): 8 s on 4 vCPUs (Intel Xeon).", "Together these used 3.6 vCPU-hours."]}}